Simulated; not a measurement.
{"formula": "Ba2PuHfO6", "space_group": "R-3", "property": "magnetic ordering temperature, exchange couplings and magnons", "method": {"name": "r²SCAN+U (U = 1 eV on Pu) fit to collinear orders' energies, with a classical Monte Carlo", "program": "The DFT code and UppASD 6.0.2", "known_error": "Our tests had too few crystals with such spins to give its error."}, "notes": ["These values belong to the calculated collinear order, which may well not be the real one, and another order would have others.", "The couplings are from the energies of collinear orders, with the relaxed crystal held. 12 runs were made, in cells of up to 40 atoms. The k-meshes have 16 to 36 points.", "The Curie–Weiss temperature is much rougher than an ordering temperature, and can have the wrong sign where couplings compete.", "With the same couplings, quantum spins S would have mean-field and Curie–Weiss temperatures (S + 1)/S times as large as these classical ones.", "With a U the couplings and magnons may still be too strong. Classical spins order too low, which can hide that in the temperature.", "The remaining notes are on the crystal's structure and ground state.", "r²SCAN+U can choose the wrong magnetic order, or give one to a crystal that really has none."], "caution": "Some of these results are doubtful; see the notes after them.", "structure": {"cell": {"a": 6.062, "c": 14.858}, "sites": [["Ba", "6c", 0, 0, 0.2487], ["Pu", "3a", 0, 0, 0], ["Hf", "3b", 0, 0, 0.5], ["O", "18f", 0.0098, 0.4619, 0.2468]], "relaxed_in": "r²SCAN+U (U = 1 eV on Pu)", "starting_structure": "a calculated one from the Open Quantum Materials Database"}, "values": {"curie_temperature_K": null}, "ground_state": {"method": "r²SCAN+U", "program": "dft", "energy_above_hull_meV_per_atom": 17, "magnetic_order": "ferromagnetic", "kind_of_order_is_decided_in_this_method": false}, "notes_on_the_results": {"notes": ["Because of the f moments of Pu, none of the figures below is given as a value.", "They are fitted to E = −Σ J e·e over pairs of unit vectors, so a positive J favours parallel spins. There are 3 couplings, out to 8.6 Å, which take in those of longer bonds. The fit misses the energies by 0.00 meV per spin, where those energies span 0.31 meV per spin. The spins are Pu 4.0 μB, by the orders' net moments. Spin–orbit coupling is left out, and the functional describes the f moments of Pu badly, so what follows may be far from the truth.", "The chief couplings in meV, each with the first atom's number of such neighbours: Pu–Pu +0.05 (6 at 6.06 Å), +0.02 (6 at 6.06 Å), 0.00 (6 at 8.58 Å).", "All of one atom's couplings add up to: Pu +0.44 meV.", "In the model this order is stable against every small turn, so no spiral, canting or other order lies lower.", "In a classical Monte Carlo (UppASD) it orders at 1.3 K, against 1.7 K in mean field. The Curie–Weiss temperature is +1.7 K for these classical spins.", "Magnons, by UppASD's linear spin-wave theory without anisotropy: their band is 0.32 meV wide, and the stiffness D of ħω = Dq² is 1.3 meV Å², the geometric mean of three principal values that run from 1.0 to 1.9. That is an exchange stiffness A of 0.01 pJ/m.", "The remaining notes are on the crystal's structure and ground state.", "The ground state's moments on plutonium are the spins alone, without the orbital moments that spin–orbit coupling brings. The real moments on plutonium, and their order, may be quite different, or they may vanish.", "The magnetic order is undecided, since the lowest states are too close to rank with confidence.", "The gap depends on the order: in r²SCAN+U and on the same k-points, another state, with opposed spins and no net moment, has a gap that is 0.21 eV wider."]}, "run_times": {"this_property": ["r²SCAN+U single point, 10 runs (spin-polarised): from 27 s (20 atoms, 36 k-points) to 2.0 min (40 atoms, 3×3×3 k-mesh) on 16 vCPUs, summing to 11 min.", "r²SCAN+U single point, 2 runs (20 atoms, 32 k-points, spin-polarised): 51 to 64 s each on 4 vCPUs (Intel Xeon).", "UppASD, classical Heisenberg Monte Carlo temperature scan with the model's ground state and spin waves (1 spin and 9 couplings per cell, supercells of some thousands of spins): 17 s on 16 vCPUs (Intel Xeon).", "Together these used 3.1 vCPU-hours."]}}